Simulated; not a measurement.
{"formula": "HfZr3Sb4", "space_group": "P3m1", "property": "plasma frequency and Fermi velocity", "method": {"name": "r²SCAN", "program": "The DFT code and BoltzTraP2 26.3.1", "known_error": "In our tests on 28 metals, its plasma frequencies missed the measured ones by 13% in the median and were mostly too high, most of all in the magnets Fe and FeSn, at 1.7 and 2.6 times the measured."}, "notes": ["BoltzTraP2 interpolated the bands from 2189 irreducible k-points. The sums over the Fermi surface are at 300 K, without spin–orbit coupling. The plasma frequency is Drude's, unscreened. All electrons are taken to have one mean free path λ, which isn't calculated. Correlations that make electrons heavier are left out."], "caution": "The crystal's structure or ground state is in some doubt; see the notes after the results.", "values": {"plasma_frequency_eV": 2.48, "rms_fermi_velocity_1e5_m_per_s": 3.81, "resistivity_times_mean_free_path_1e-16_ohm_m2": 32.2, "lowest_plasma_frequency_eV": 2.02, "highest_plasma_frequency_eV": 2.68, "resistivity_times_mean_free_path_along_best_axis_1e-16_ohm_m2": 28.5, "resistivity_times_mean_free_path_along_worst_axis_1e-16_ohm_m2": 43.4}, "structure": {"cell": {"a": 4.118, "c": 13.523}, "sites": [["Hf", "1a", 0, 0, 0], ["Zr", "1a", 0, 0, 0.2616], ["Zr", "1b", "1/3", "2/3", 0.4985], ["Zr", "1b", "1/3", "2/3", 0.7636], ["Sb", "1a", 0, 0, 0.6314], ["Sb", "1b", "1/3", "2/3", 0.1286], ["Sb", "1c", "2/3", "1/3", 0.3802], ["Sb", "1c", "2/3", "1/3", 0.8839]], "relaxed_in": "r²SCAN", "starting_structure": "a calculated one from the Open Quantum Materials Database"}, "ground_state": {"method": "r²SCAN", "program": "dft", "energy_above_hull_meV_per_atom": 40, "magnetic_order": "none"}, "notes_on_the_results": {"notes": ["The plasma frequency is 2.68 eV in the ab plane and 2.02 along c, with a root mean square of 2.48. On their own k-mesh, these sums have 0.40 states per eV and atom at the Fermi level.", "The resistivity times λ is 28.5 × 10⁻¹⁶ Ω m² in the ab plane and 43.4 along c, with a harmonic mean of 32.2.", "The remaining notes are on the crystal's structure and ground state.", "Another structure of this formula, one built by analogy with a form of Zr₃TiSb₄, in space group R3, lies 24 meV per atom below the crystal."]}, "run_times": {"this_property": ["r²SCAN single point with band energies (8 atoms, 225 k-points, bands at 58 k-points): 37 s on 4 vCPUs (Intel Xeon).", "r²SCAN single point with band energies, 9 runs (8 atoms, 225 k-points): from 15 s (bands at 122 k-points) to 45 s (bands at 888 k-points) on 16 vCPUs, summing to 4.9 min.", "BoltzTraP2, band interpolation and Boltzmann transport, 5 runs (8 atoms, 8 bands): from 3 s (58 irreducible k-points) to 28 s (2,189 irreducible k-points) on 4 vCPUs (Intel Xeon), summing to 45 s.", "Together these used 84 vCPU-minutes."]}}